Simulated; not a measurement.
{"formula": "MnPd6Sb2", "space_group": "C2/m", "property": "plasma frequency and Fermi velocity", "method": {"name": "r²SCAN", "program": "The DFT code and BoltzTraP2 26.3.1", "known_error": "In our tests on 28 metals, its plasma frequencies missed the measured ones by 13% in the median and were mostly too high, most of all in the magnets Fe and FeSn, at 1.7 and 2.6 times the measured."}, "notes": ["BoltzTraP2 interpolated the bands from 4469 irreducible k-points. The sums over the Fermi surface are at 300 K, without spin–orbit coupling. The plasma frequency is Drude's, unscreened. All electrons are taken to have one mean free path λ, which isn't calculated. Correlations that make electrons heavier are left out.", "These are the figures of the magnetic order that is given, and can change much with that order.", "The remaining notes are on the crystal's structure and ground state.", "r²SCAN can give a metal moments that are too large, or that the real one lacks, and can choose the wrong order."], "structure": {"cell": {"a": 8.728, "b": 4.213, "c": 8.283, "beta": 105.48}, "sites": [["Mn", "2a", 0, 0, 0], ["Pd", "4i", -0.0029, 0, 0.6802], ["Pd", "4i", 0.3367, 0, 0.4351], ["Pd", "4i", 0.3499, 0, 0.0876], ["Sb", "4i", 0.3155, 0, 0.7522]], "relaxed_in": "r²SCAN", "starting_structure": "a calculated one from the Alexandria database"}, "values": {"plasma_frequency_eV": 4.43, "rms_fermi_velocity_1e5_m_per_s": 5.51, "resistivity_times_mean_free_path_1e-16_ohm_m2": 14.4, "lowest_plasma_frequency_eV": 3.59, "highest_plasma_frequency_eV": 5.3, "resistivity_times_mean_free_path_along_best_axis_1e-16_ohm_m2": 10.3, "resistivity_times_mean_free_path_along_worst_axis_1e-16_ohm_m2": 21.3}, "ground_state": {"method": "r²SCAN", "program": "dft", "energy_above_hull_meV_per_atom": 46, "magnetic_order": "antiferromagnetic"}, "notes_on_the_results": {"notes": ["The plasma frequency is 5.30 eV at 5° from a, 4.22 along b and 3.59 at 5° from the normal to the ab plane, with a root mean square of 4.43. On their own k-mesh, these sums have 0.40 states per eV and atom at the Fermi level.", "The resistivity times λ is 10.3 × 10⁻¹⁶ Ω m² at 6° from a, 15.4 along b and 21.3 at 6° from the normal to the ab plane, with a harmonic mean of 14.4."]}, "run_times": {"this_property": ["r²SCAN single point with band energies, 33 runs (18 atoms, 288 k-points, spin-polarised): from 49 s (bands at 82 k-points) to 3.2 min (bands at 298 k-points) on 16 vCPUs, summing to 52 min.", "BoltzTraP2, band interpolation and Boltzmann transport, 4 runs (18 atoms, 20 bands): from 7 s (82 irreducible k-points) to 16 s (1,564 irreducible k-points) on 4 vCPUs (Intel Xeon), summing to 37 s.", "BoltzTraP2, band interpolation and Boltzmann transport (18 atoms, 20 bands, 4,469 irreducible k-points): 63 s on 32 vCPUs (AMD EPYC).", "Together these used 14 vCPU-hours."]}}